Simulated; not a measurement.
{"formula": "La4AgSnO", "space_group": "Cmcm", "property": "electric field gradients and quadrupole couplings", "method": {"name": "r²SCAN", "program": "dft", "known_error": "In our tests on 74 crystals, 83 quadrupole couplings of various elements lay typically 10% from the measured ones, and within 25% four times in five, though small ones can be far off."}, "notes": ["The gradients are for atoms at rest. Vzz is the tensor's principal value of largest size. A coupling is the size of eQVzz/h, for the isotope's tabulated quadrupole moment Q (Stone, IAEA, INDC(NDS)-0833, 2021). A site's number counts its element's sites in the structure's order.", "Spin–orbit coupling is left out, which can move the gradients at and beside Sn. In our tests it moved some heavy elements' by next to nothing, and Bi's in Bi₂Se₃ by over half."], "caution": "Some of these results are doubtful; see the notes after them.", "structure": {"cell": {"a": 6.939, "b": 16.809, "c": 6.961}, "sites": [["La", "4c", 0, 0.059, 0.25], ["La", "4c", 0, 0.4207, 0.25], ["La", "8d", 0.25, 0.25, 0], ["Ag", "4c", 0, 0.8795, 0.25], ["Sn", "4c", 0, 0.6115, 0.25], ["O", "4c", 0, 0.2612, 0.25]], "relaxed_in": "r²SCAN", "starting_structure": "a calculated one from the Alexandria database"}, "values": {"sites": {"La1": {"Vzz_1e21_V_per_m2": 12.4, "asymmetry": 0.14, "Vzz_axis": "along b (towards a neighbouring Ag)", "isotope": "139La", "quadrupole_coupling_size_MHz": 61.8, "highest_NQR_line_MHz": 13.2}, "La2": {"Vzz_1e21_V_per_m2": -3.43, "asymmetry": 0.76, "Vzz_axis": "along b (towards a neighbouring O)", "isotope": "139La", "quadrupole_coupling_size_MHz": 17.1, "highest_NQR_line_MHz": 3.44}, "La3": {"Vzz_1e21_V_per_m2": -14.8, "asymmetry": 0.59, "Vzz_axis": "towards a neighbouring O", "isotope": "139La", "quadrupole_coupling_size_MHz": 73.8, "highest_NQR_line_MHz": 15.2}, "Ag": {"Vzz_1e21_V_per_m2": 12.3, "asymmetry": 0.08}, "Sn": {"Vzz_1e21_V_per_m2": -7.28, "asymmetry": 0.43}, "O": {"Vzz_1e21_V_per_m2": 3.93, "asymmetry": 0.02, "isotope": "17O", "quadrupole_coupling_size_MHz": 2.43, "highest_NQR_line_MHz": 0.73}}}, "ground_state": {"method": "r²SCAN", "program": "dft", "energy_above_hull_meV_per_atom": 63, "magnetic_order": "none"}, "notes_on_the_results": {"notes": ["At Ag, Sn and O, a coarser mesh of k-points may change the gradient by up to a quarter, or by 0.04 × 10²¹ V/m² where it is small."]}, "run_times": {"this_property": ["r²SCAN single point with electric field gradients, 2 runs (14 atoms): 22 s (200 k-points) and 44 s (480 k-points) on 16 vCPUs (Intel Xeon)."]}}